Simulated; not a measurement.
{"formula": "Ni3P", "space_group": "I-4", "property": "relaxed structure and ground state", "method": {"name": "PBE+D3", "program": "dft", "in_general": "The crystal is relaxed with density functional theory in a plane-wave PAW code, using PBE+D3, with spin. That is PBE, a GGA functional, with the D3(BJ) correction for dispersion forces. DFT starts from a learned potential's guess (PET-MAD or PET-OMat) where that lies near the starting structure, and from the starting structure too where the guess goes far. A few collinear magnetic orders are tried wherever a moment survives, and the relaxation keeps the starting symmetry unless such an order lowers it. All this is at 0 K, for perfectly ordered crystals, without zero-point energy, spin–orbit coupling or a Hubbard U."}, "values": {"volume_Å3_per_atom": 10.6, "density_g_per_cm3": 8.11, "formation_energy_eV_per_atom": -0.517, "band_gap_eV": 0.0, "magnetic_order": "none"}, "structure": {"cell": {"a": 8.851, "c": 4.332}, "sites": [["Ni", "8g", 0.0327, 0.1347, 0.2262], ["Ni", "8g", 0.0771, 0.612, 0.0091], ["Ni", "8g", 0.1687, 0.7205, 0.495], ["P", "8g", 0.0482, 0.2144, 0.7303]], "relaxed_in": "PBE+D3", "starting_structure": "a measured one from the Crystallography Open Database", "before_relaxation": {"space_group": "I-4", "cell": {"a": 8.95, "c": 4.385}, "sites": [["Ni", "8g", 0.031, 0.1349, 0.222], ["Ni", "8g", 0.0783, 0.6132, 0.002], ["Ni", "8g", 0.1677, 0.7201, 0.5], ["P", "8g", 0.0458, 0.2131, 0.73]]}}, "measured": ["Measured at an unlisted temperature: a = 8.950 Å and c = 4.385 Å (Skála and Drábek, Mineralogical Magazine, 2003; COD 9011823). The relaxed volume is 3.4% smaller. In the measured cell, the relaxed fractional coordinates put every atom within 0.04 Å of its measured place."], "notes_on_the_results": {"notes": ["Relaxed Ni₃P: space group I-4, 16 atoms in the primitive cell, 10.60 Å³ per atom, 8.11 g/cm³", "Neighbours: Ni1 has 4 P at 2.27 to 2.32 Å and 10 Ni at 2.45 to 2.94 Å. Ni2 has 2 P at 2.19 and 2.25 Å and 12 Ni at 2.41 to 2.88 Å. Ni3 has 3 P (1 at 2.19, 1 at 2.25 and 1 at 2.30 Å) and 10 Ni at 2.45 to 2.79 Å. P has 9 Ni at 2.19 to 2.32 Å.", "Formation energy: −0.517 eV per atom, from ferromagnetic fcc Ni (space group Fm-3m) and black P (space group Cmce; measured enthalpies usually start from red P or else from white P, which lies higher).", "Magnetism: no moments. No lower state came from starting with parallel or opposed spins.", "Band gap (PBE+D3): none, so it is a metal. The density of states at the Fermi level, averaged over about 0.1 eV, is 0.55 per eV per atom."]}, "run_times": {"this_calculation": ["PBE+D3 single point, 8 runs (16 atoms): from 27 s (192 k-points, light settings) to 6.0 min (180 k-points, spin-polarised, light settings) on 4 vCPUs (Intel Xeon), summing to 17 min.", "PBE+D3 single point, 4 runs (spin-polarised, light settings): from 51 s (32 atoms, 90 k-points) to 2.2 min (16 atoms, 180 k-points) on 16 vCPUs, summing to 7.0 min.", "PBE+D3 relaxation (16 atoms, 320 k-points, 5 steps): 83 s on 16 vCPUs (Intel Xeon).", "PBE+D3 single point with band energies (16 atoms, 320 k-points, bands at 193 k-points): 27 s on 16 vCPUs (AMD EPYC).", "s-dftd3, D3 dispersion energies at several volumes (16 atoms): 1 s on 4 vCPUs (Intel Xeon).", "Together these used 3.5 vCPU-hours."]}}